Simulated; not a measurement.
{"formula": "CaMnB4", "space_group": "Pbam", "property": "altermagnetism and spin splitting", "method": {"name": "r²SCAN", "program": "dft", "known_error": "Its classing of a given order agreed with a second analysis for all 137 antiferromagnets in our tests, so it is as sure as the calculated order and structure."}, "notes": ["These values belong to the calculated collinear order, which may well not be the real one, and another order would have others.", "In the calculated order, spins are opposed in all of the Mn–Mn pairs at 2.50 Å and in none at 3.37 Å. The real crystal's pattern can be another.", "The remaining notes are on the crystal's structure and ground state.", "r²SCAN can give a metal moments that are too large, or that the real one lacks, and can choose the wrong order."], "values": {"is_altermagnet": false, "largest_spin_moment_within_a_sphere_μB": 2.09, "best_other_order_less_best_altermagnet_meV_per_magnetic_atom": -59}, "structure": {"cell": {"a": 5.965, "b": 11.544, "c": 3.368}, "sites": [["Ca", "4g", 0.1243, 0.1515, 0], ["Mn", "4g", 0.1291, 0.4149, 0], ["B", "4h", 0.0257, 0.69, 0.5], ["B", "4h", 0.1128, 0.5463, 0.5], ["B", "4h", 0.1389, 0.9682, 0.5], ["B", "4h", 0.2194, 0.8164, 0.5]], "relaxed_in": "r²SCAN", "starting_structure": "a calculated one from the Alexandria database"}, "ground_state": {"method": "r²SCAN", "program": "dft", "energy_above_hull_meV_per_atom": 10, "magnetic_order": "antiferromagnetic"}, "notes_on_the_results": {"notes": ["It isn't an altermagnet, since an inversion takes one spin's atoms to the other's, which makes the two spins' bands the same at every k-point. Of the orders that were searched, the best altermagnet lies 59 meV per Mn higher. That compares the best order of each sort on the structure and k-points of the search's rougher runs, and so leaves out what each gains by relaxing."]}}